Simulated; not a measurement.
{"series": "Knocking atoms off a rearranged form of amorphous SiO₂ with OH, along the normal", "what_changes": "the kicked atoms", "about": "These values are gathered from the members' own records, and the series may have further members that aren't given here. A pair of members is compared in the methods that have both. The methods disagree on it if two put it in opposite orders, each by more than any stated margin, and it's otherwise too close to tell if one is within that margin. Signs are counted likewise. A percentage is null where the mean size is within the margin. Agreement between methods doesn't show that they're right.", "quantities": [{"quantity": "the least kick that takes it off, in eV", "methods_and_checks": ["Molecular dynamics in r²SCAN in VASP, on few k-points, with each threshold found to within 3%. Where surfaces are compared, each has one site, chosen for its few bonds to the host, and beside a foreign atom if any is. It needn't be the easiest site. A group's atoms all get the same velocity, and the threshold for a recoil of just one of them could be quite different. A sample was searched again in other functionals. Three thresholds in r²SCAN were checked against electron-beam damage. A threshold's largest part is the energy to free an atom, which was checked by 24 elements' cohesive energies, without zero-point or spin–orbit terms. In r²SCAN those are a mean of 0.36 eV (6%) off, and the differences between elements 0.51 eV (25%), of which 94% have the right sign. The three thresholds meet the marks that were set beforehand, and those differences miss theirs, of 20%. Neither check has a surface of this sort, so it's unchecked."], "members": [{"member": "H from atom 75, with 1 bond to O", "note": "After a weaker kick it comes back while moving fast sideways, and might then bounce off.", "r²SCAN": 6.88}, {"member": "O from atom 100, with 2 bonds to Si", "note": "Its own record lists doubts.", "r²SCAN": 12.2}, {"member": "OH from atom 74, with 1 bond to Si", "r²SCAN": 7.08}, {"member": "Si from atom 87, with 4 bonds to O", "note": "Si(OH) leaves. Its own record lists doubts.", "r²SCAN": 29.3}, {"member": "Si(OH) from atom 64, with 3 bonds to O", "note": "After a weaker kick it comes back while moving fast sideways, and might then bounce off.", "r²SCAN": 25.0}]}, {"quantity": "the frozen removal energy, in eV", "methods_and_checks": ["In VASP, on few k-points. The energy to take the kicked atoms far away with every atom frozen, theirs and the slab's, as single points on the r²SCAN structure. The slab and the free atoms are each neutral, and each the lowest that a few starting spins led to. The other methods start from r²SCAN's electronic states, and only rVV10 has long-range dispersion. Nothing relaxes, so it's more than a desorption energy. It can't be measured."], "members": [{"member": "H from atom 75, with 1 bond to O", "r²SCAN": 5.48, "r²SCAN+rVV10": 5.5, "PBEsol": 5.74, "RPBE": 5.3, "HSE06": 5.52}, {"member": "O from atom 100, with 2 bonds to Si", "note": "Its own record lists doubts.", "r²SCAN": 9.31, "r²SCAN+rVV10": 9.37, "PBEsol": 9.51, "RPBE": 8.59, "HSE06": 9.09}, {"member": "OH from atom 74, with 1 bond to Si", "r²SCAN": 6.06, "r²SCAN+rVV10": 6.11, "PBEsol": 6.36, "RPBE": 5.69, "HSE06": 6.01}, {"member": "Si from atom 87, with 4 bonds to O", "note": "Its own record lists doubts.", "r²SCAN": 21.07, "r²SCAN+rVV10": 21.2, "PBEsol": 21.32, "RPBE": 19.51, "HSE06": 21.03}, {"member": "Si(OH) from atom 64, with 3 bonds to O", "r²SCAN": 15.64, "r²SCAN+rVV10": 15.79, "PBEsol": 15.79, "RPBE": 14.26, "HSE06": 15.56}], "agreement": {"margin": 0.1, "all methods": {"on_each_member's_sign": {"agree": 5, "disagree": 0}, "on_each_pair's_order": {"agree": 10, "disagree": 0}}, "r²SCAN+rVV10 against r²SCAN": {"on_each_member's_sign": {"agree": 5, "disagree": 0}, "on_each_pair's_order": {"agree": 10, "disagree": 0}, "mean_difference": 0.082, "mean_absolute_difference_as_percent_of_the_mean_size": 0.7, "mean_absolute_difference_in_changes_between_members_as_percent_of_their_mean_size": 0.8}, "PBEsol against r²SCAN": {"on_each_member's_sign": {"agree": 5, "disagree": 0}, "on_each_pair's_order": {"agree": 10, "disagree": 0}, "mean_difference": 0.232, "mean_absolute_difference_as_percent_of_the_mean_size": 2.0, "mean_absolute_difference_in_changes_between_members_as_percent_of_their_mean_size": 0.9}, "RPBE against r²SCAN": {"on_each_member's_sign": {"agree": 5, "disagree": 0}, "on_each_pair's_order": {"agree": 10, "disagree": 0}, "mean_difference": -0.842, "mean_absolute_difference_as_percent_of_the_mean_size": 7.3, "mean_absolute_difference_in_changes_between_members_as_percent_of_their_mean_size": 9.2}, "HSE06 against r²SCAN": {"on_each_member's_sign": {"agree": 5, "disagree": 0}, "on_each_pair's_order": {"agree": 10, "disagree": 0}, "mean_difference": -0.07, "mean_absolute_difference_as_percent_of_the_mean_size": 0.7, "mean_absolute_difference_in_changes_between_members_as_percent_of_their_mean_size": 1.4}}}]}